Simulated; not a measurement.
{"formula": "La2Au2Sn", "space_group": "Immm", "property": "Mössbauer parameters", "of": {"nucleus": "197Au"}, "method": {"name": "r²SCAN", "program": "dft", "known_error": "Those of linear gold(I) were 11 to 38% too small, and those of square-planar gold(III) up to 1.9 mm/s off, most of all where the measured one is near zero."}, "notes": ["Spin–orbit coupling is left out, which can move the gradients at and beside Au and Sn. In our tests it moved some heavy elements' by next to nothing, and Bi's in Bi₂Se₃ by over half.", "The line was fitted to shifts from −1.47 to +2.45 mm/s, so one outside that range may be further off."], "structure": {"cell": {"a": 4.561, "b": 6.563, "c": 8.839}, "sites": [["La", "4i", 0, 0, 0.2942], ["Au", "4g", 0, 0.2858, 0], ["Sn", "2b", 0, 0.5, 0.5]], "relaxed_in": "r²SCAN", "starting_structure": "a calculated one from the Alexandria database"}, "values": {"sites": {"Au": {"isomer_shift_mm_per_s": null, "quadrupole_splitting_mm_per_s": 2.36, "Vzz_1e21_V_per_m2": 22.2, "asymmetry": 0.18, "Vzz_axis": "along c"}}}, "ground_state": {"method": "r²SCAN", "program": "dft", "energy_above_hull_meV_per_atom": 52, "magnetic_order": "none"}, "notes_on_the_results": {"notes": ["The parameters are for atoms at rest. Velocities are for the γ ray of 77.3 keV. The splitting has the sign of eQVzz, for the ground level's tabulated quadrupole moment Q of +547 mb (Stone, IAEA, INDC(NDS)-0833, 2021).", "At Au the isomer shift comes out as +5.77 mm/s.", "By Löwdin's projections in the DFT code, Au's d orbitals hold 9.59 electrons, and dxy + dx²−y² − (dxz + dyz)/2 − dz² is +0.01, with z along the axis of Vzz. These counts move charge from anions to cations, so they compare only between sites with like neighbours, and to about 0.03 electron. A positive imbalance makes Vzz more positive, but uneven p orbitals, which aren't counted, often outweigh it.", "The isomer shift is against a source in Pt, from the density at the nucleus by a straight line that is fitted to the measured shifts of 12 sites. It misses those by nearly a fifth of their range, so the shift isn't given as a value.", "The remaining notes are on the crystal's structure and ground state.", "Another structure of this formula, one built by analogy in space group P4/mbm, lies 44 meV per atom below the crystal."]}, "run_times": {"this_property": ["r²SCAN single point with electric field gradients (5 atoms, 3,200 k-points): 2.1 min on 4 vCPUs (Intel Xeon).", "r²SCAN single point with electric field gradients on a coarser k-mesh as a check (5 atoms, 1,536 k-points): 37 s on 4 vCPUs (Intel Xeon).", "r²SCAN single point (5 atoms, 720 k-points): 41 s on 4 vCPUs (Intel Xeon).", "Together these used 14 vCPU-minutes."]}}